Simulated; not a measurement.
{"material": "Hf0.5Zr0.5O2 with Si on 6.25% of the cation sites, as a (001) film at 0% biaxial strain", "wanted": "its permittivity, stiffness and piezoelectric constants", "series": ["Fluorite oxides with 2 Si on cation sites, in a cell of 32 formula units, as a (001) film at 0% strain: the host changes", "Hf0.5Zr0.5O2 with 2 X on cation sites, in a cell of 32 formula units, as a (001) film at 0% strain: the element X changes", "Hf0.5Zr0.5O2 with n Si on cation sites, in a cell of 32 formula units, as a (001) film at 0% strain: the number n changes", "Hf0.5Zr0.5O2 with 2 Si on cation sites, in a cell of 32 formula units, as a (001) film: the strain changes"], "method": "Plane-wave PAW DFT in our DFT code, at 0 K, in a neutral periodic cell of 32 formula units, Hf15Zr15Si2O64, with a smooth cutoff centred at 570 eV (510 in HSE06). Structures were searched with the learned potential PET-MAD, and relaxed on the forces of r²SCAN+rVV10. The cations are in one fixed quasi-random arrangement. The search for the tetragonal phase leans against forms in which Hf and Zr lose their eighth bond, so such a form can lie lower. The film is a bulk cell with no surfaces, whose plane is held at this strain from the same composition's stress-free polar phase (positive is tensile). It can stretch and shear out of that plane. The other phases are clamped to that plane, each in the lowest of the orientations that fit it best. One that wasn't found may last in an orientation that fits less well. Values in r²SCAN, PBEsol and LDA are each relaxed again in that functional, on its own lattice. Gaps are between the last filled and the first empty level on four k-points that include Γ, after a search for lower electronic states, and HSE06's are on the r²SCAN+rVV10 structures. Optical permittivities and Born charges are by perturbation theory, on k-points that our DFT code refines. The ions' harmonic response, the stiffness and the Berry phases are by finite differences on the k-point (¼, ¼, ¼).", "definitions": "Permittivities are relative and at fixed strain, stiffnesses are at fixed field, and piezoelectric constants are the proper ones. All are those of one domain, with no part from moving walls, hopping defects or a change of phase. Axes 1, 2 and 3 are x, y and z, which lie along or near each cell's a, b and c. In the polar phase a is the long axis, and c points along the polarisation as counted from the fluorite structure. The tetragonal phase has a cell like the fluorite's, and its fourfold axis is that of its largest shift, which is usually a. d33f is along the normal of the film, with the plane across it clamped. A mean is a third of the trace. Stiffnesses are the slopes of the stress in the strained state, and C13 is that of σ3. The effective polar frequency is that at which one vibration with all the Born charges' strength would give the ions' part of the permittivity. The shifts are means along axis 3, for a field or a strain along it, and linearity is tested only there. Coordinations are Hoppe's effective ones.", "known_errors": ["Mean errors of r²SCAN+rVV10 against measurements at room temperature, with marks that were set beforehand: monoclinic and polar fluorites' static permittivity, 17% on 4 values (mark 25%); bulk yttria-stabilised zirconia's static permittivity, 21% on 4 values (mark 20%) and 44% on 1 change with doping, which misses; doped tetragonal and cubic films' static permittivity, 41% on 6 values (mark 25%), which misses; yttria-stabilised zirconia's optical permittivity, 9% on 1 value (mark 10%).", "For HfO2 and its alloys alone, the sizes were off by these amounts: static permittivity −31 to +145% (8 values).", "For ZrO2 and its alloys alone, the sizes were off by these amounts: static permittivity −11 to +27% (6 values); optical permittivity +9% (1 value).", "Laboratories differ by up to about half on these permittivities. Stiffnesses, piezoelectric constants, strained films and uncompensated vacancies weren't checked against measurements.", "Against denser k-meshes, in one or two doped cells, the semilocal permittivities, stiffnesses and e33 moved by 0.2% at most, and the shears' e by under 2%, but the one k-point splits tetragonal HfO2's two equal principal values by up to 6%.", "In 16 polar cells VASP, along our DFT code's patterns of shifts, differed on average by 2.9% in the ions' part of ε33, 3.7% in e33 and 0.6% in C33.", "In 3 doped hafnias, the standard deviation between two or three quasi-random arrangements was 0 to 2% in the monoclinic phase's mean static permittivity, 1 to 5% in the polar one's, 18 to 39% in the tetragonal one's and 7 to 43% in e33.", "In 5 doped zirconias, the standard deviation between two or three quasi-random arrangements was 0 to 1% in the monoclinic phase's mean static permittivity, 1 to 10% in the polar one's, 2 to 7% in the tetragonal one's and 3 to 32% in e33."], "doubts": ["Some of these results are doubtful; see the notes after them."], "phases": {"polar orthorhombic (Pca2₁)": {"not_found": "It distorted past our own limits for counting it as that phase, or changed its variant. It ended 0.27 Å rms from the pure polar phase, with 3 atoms over 0.7 Å from its sites, and 27% of the way to the Pbcn phase."}, "tetragonal (P4₂/nmc)": {"orientation": "It has its fourfold axis in the film's plane.", "mean_static_permittivity": {"r²SCAN+rVV10": 30.6, "r²SCAN": 30.9, "PBEsol": 32.0, "LDA": 32.3}, "static_permittivity_normal_to_the_film": {"r²SCAN+rVV10": 34.8, "r²SCAN": 35.7, "PBEsol": 36.7, "LDA": 36.0}, "static_permittivity's_principal_values": {"r²SCAN+rVV10": [19.0, 31.1, 41.8], "r²SCAN": [19.3, 30.9, 42.5], "PBEsol": [20.1, 31.8, 44.1], "LDA": [19.5, 30.6, 46.8]}, "mean_optical_permittivity": {"r²SCAN+rVV10": 4.76, "r²SCAN": 4.73, "PBEsol": 5.18, "LDA": 5.19}, "gap_eV": {"r²SCAN+rVV10": 4.71, "r²SCAN": 4.71, "PBEsol": 4.16, "LDA": 4.17, "HSE06": 5.87}, "lattice_constants_A": {"r²SCAN+rVV10": [5.294, 5.023, 5.043], "r²SCAN": [5.32, 5.034, 5.055], "PBEsol": [5.283, 5.018, 5.04], "LDA": [5.227, 4.979, 4.998]}, "share_of_Hf_and_Zr_with_eight_bonds_of_those_that_vacancies_allow": {"r²SCAN+rVV10": 0.47, "r²SCAN": 0.43, "PBEsol": 0.43, "LDA": 0.47}, "what_explains_them_in_r²SCAN+rVV10": {"angles_deg": [89.8, 86.3, 90.0], "volume_per_cation_site_A3": 33.46, "density_g_per_cm3": 7.95, "by_element": {"Si": {"coordination": 4.0, "bond_A": 1.667, "bader_charge_e": 3.31, "mean_born_charge_e": 3.92, "shift_against_O_pm_per_MV_per_cm": 2.42}, "Hf": {"coordination": 6.1, "bond_A": 2.11, "bader_charge_e": 2.73, "mean_born_charge_e": 5.21, "shift_against_O_pm_per_MV_per_cm": 1.95}, "Zr": {"coordination": 6.5, "bond_A": 2.142, "bader_charge_e": 2.7, "mean_born_charge_e": 5.29, "shift_against_O_pm_per_MV_per_cm": 2.48}, "O": {"coordination": 2.9, "bond_A": 2.069, "bader_charge_e": -1.37, "mean_born_charge_e": -2.59}}, "mean_stress_in_the_plane_GPa": 0.4, "anions'_mean_tetragonal_shift_along_a_b_c_A": [0.35, 0.01, 0.04], "effective_polar_frequency_per_cm": 256, "ions'_part_of_the_permittivity_33": {"linear": 29.9, "between fields of ±1 MV/cm": 51.9}}}, "monoclinic (P2₁/c)": {"orientation": "It has its long axis (when stress-free) in the film's plane and its twofold axis in the film's plane.", "mean_static_permittivity": {"r²SCAN+rVV10": 18.4, "r²SCAN": 18.3, "PBEsol": 18.7, "LDA": 17.8}, "static_permittivity_normal_to_the_film": {"r²SCAN+rVV10": 21.0, "r²SCAN": 21.1, "PBEsol": 21.7, "LDA": 20.7}, "static_permittivity's_principal_values": {"r²SCAN+rVV10": [15.8, 18.2, 21.1], "r²SCAN": [15.6, 18.0, 21.2], "PBEsol": [16.2, 18.3, 21.8], "LDA": [15.4, 17.4, 20.7]}, "mean_optical_permittivity": {"r²SCAN+rVV10": 4.64, "r²SCAN": 4.61, "PBEsol": 5.03, "LDA": 5.04}, "gap_eV": {"r²SCAN+rVV10": 4.48, "r²SCAN": 4.54, "PBEsol": 3.89, "LDA": 3.86, "HSE06": 5.63}, "lattice_constants_A": {"r²SCAN+rVV10": [5.294, 5.023, 5.171], "r²SCAN": [5.32, 5.034, 5.185], "PBEsol": [5.283, 5.018, 5.172], "LDA": [5.227, 4.979, 5.135]}, "what_explains_them_in_r²SCAN+rVV10": {"angles_deg": [90.1, 99.4, 90.0], "volume_per_cation_site_A3": 33.91, "density_g_per_cm3": 7.843, "by_element": {"Si": {"coordination": 4.6, "bond_A": 1.734, "bader_charge_e": 3.3, "mean_born_charge_e": 4.13, "shift_against_O_pm_per_MV_per_cm": 0.46}, "Hf": {"coordination": 6.5, "bond_A": 2.11, "bader_charge_e": 2.72, "mean_born_charge_e": 5.16, "shift_against_O_pm_per_MV_per_cm": 0.63}, "Zr": {"coordination": 6.5, "bond_A": 2.12, "bader_charge_e": 2.68, "mean_born_charge_e": 5.25, "shift_against_O_pm_per_MV_per_cm": 0.64}, "O": {"coordination": 3.1, "bond_A": 2.071, "bader_charge_e": -1.37, "mean_born_charge_e": -2.57}}, "mean_stress_in_the_plane_GPa": -5.2, "effective_polar_frequency_per_cm": 352, "ions'_part_of_the_permittivity_33": {"linear": 16.2, "between fields of ±1 MV/cm": 16.2}}}}, "r²SCAN+rVV10_structure_of_the_tetragonal_phase": {"cell_A": [[10.588, 0.0, 0.0], [0.0, 10.046, 0.0], [0.649, 0.032, 10.066]], "fractional_positions": {"Si": "0.0027 0.9757 0.9958; 0.2470 0.5231 0.2493", "Hf": "0.0067 0.9968 0.4932; 0.0143 0.2263 0.7567; 0.9916 0.5000 0.4918; 0.9914 0.7413 0.2425; 0.2388 0.2723 0.4881; 0.2362 0.7524 0.4864; 0.5172 0.2409 0.2676; 0.4857 0.2447 0.7501; 0.5078 0.5090 0.0041; 0.5084 0.4813 0.5059; 0.5054 0.7361 0.2528; 0.7425 0.0195 0.7426; 0.7384 0.2526 0.9853; 0.7731 0.2475 0.4920; 0.7444 0.7604 0.9907", "Zr": "0.9949 0.2275 0.2250; 0.9894 0.4776 0.9880; 0.0123 0.7445 0.7588; 0.2610 0.0217 0.2569; 0.2586 0.9986 0.7540; 0.2611 0.2731 0.0188; 0.2459 0.5005 0.7486; 0.2584 0.7542 0.0014; 0.4971 0.0021 0.0010; 0.4956 0.9811 0.4981; 0.4875 0.7371 0.7322; 0.7464 0.9860 0.2453; 0.7508 0.4960 0.2461; 0.7487 0.5131 0.7440; 0.7643 0.7630 0.5126", "O": "0.1609 0.1344 0.1361; 0.1041 0.1509 0.3838; 0.1637 0.1303 0.6358; 0.0818 0.0747 0.8857; 0.0925 0.3655 0.1068; 0.1693 0.4229 0.3590; 0.0889 0.3691 0.6076; 0.1523 0.3451 0.8602; 0.1669 0.6301 0.1578; 0.0759 0.6611 0.4015; 0.1501 0.6247 0.6323; 0.1028 0.6063 0.8848; 0.0799 0.8680 0.0892; 0.1490 0.8922 0.3615; 0.0995 0.8728 0.6109; 0.1737 0.8370 0.8437; 0.4079 0.1545 0.1322; 0.3559 0.1208 0.3949; 0.4159 0.0973 0.6448; 0.3389 0.1273 0.8866; 0.3315 0.4299 0.1405; 0.4086 0.3601 0.3923; 0.3428 0.3543 0.6381; 0.4072 0.3737 0.8959; 0.4212 0.6702 0.0922; 0.3304 0.6226 0.3410; 0.3927 0.6124 0.6041; 0.3514 0.6214 0.8612; 0.3330 0.9084 0.1063; 0.3958 0.8655 0.3678; 0.3489 0.8597 0.6172; 0.4135 0.8774 0.8672; 0.6609 0.1253 0.1257; 0.6061 0.1016 0.3737; 0.6562 0.1454 0.6242; 0.5927 0.1471 0.8798; 0.5898 0.3787 0.1364; 0.6580 0.3568 0.3817; 0.5893 0.3902 0.6547; 0.6601 0.4060 0.8957; 0.6594 0.6201 0.1151; 0.5860 0.5923 0.3554; 0.6441 0.6293 0.6116; 0.6019 0.6473 0.8677; 0.5895 0.8816 0.1333; 0.6462 0.8508 0.3791; 0.6062 0.8830 0.6346; 0.6640 0.9082 0.8920; 0.9194 0.0718 0.1031; 0.8549 0.1209 0.3528; 0.9117 0.1415 0.6068; 0.8441 0.1389 0.8549; 0.8456 0.3438 0.1176; 0.9156 0.3703 0.3594; 0.8344 0.4000 0.5977; 0.9016 0.3774 0.8476; 0.9149 0.5897 0.1389; 0.8377 0.6212 0.3779; 0.9001 0.6373 0.6268; 0.8532 0.6326 0.8764; 0.8295 0.8270 0.1519; 0.9012 0.8763 0.3805; 0.8566 0.8908 0.6369; 0.9181 0.8775 0.9038"}}, "notes_on_the_results": {"doubts": ["In every method the tetragonal cell has distorted with the cell's own period, and only 43 to 47% of the Hf and Zr that could have eight bonds keep them. That can halve its permittivity.", "The tetragonal phase's ions don't respond linearly to fields of ±1 MV/cm in r²SCAN+rVV10, so its linear values may hold only for much smaller ones.", "In r²SCAN+rVV10 and r²SCAN the monoclinic cell lies 26 to 27% of the way from the pure phase to the tetragonal phase, so its permittivity can be far from an undistorted one's."]}, "run_times": ["one phase's search with PET-MAD, and its r²SCAN+rVV10 relaxations in our DFT code, 3 runs (96 atoms): 593 to 823 s each on 4 vCPUs (AMD EPYC).", "one phase's search with PET-MAD, and its r²SCAN+rVV10 relaxations in our DFT code, 3 runs (96 atoms): 344 to 672 s each on 8 vCPUs (AMD EPYC).", "one phase's r²SCAN+rVV10 relaxations in our DFT code as a clamped film, with starts and steps from PET-MAD, 3 runs (96 atoms): 135 to 597 s each on 8 vCPUs (Intel Xeon).", "r²SCAN+rVV10 relaxations and responses to fields and strains, for 2 phases, in our DFT code (96 atoms): 4,532 s on 16 vCPUs (AMD EPYC 9755).", "the phases relaxed again in r²SCAN, in our DFT code, with steps from PET-MAD (96 atoms): 357 s on 8 vCPUs (Intel Xeon).", "r²SCAN relaxations and responses to fields and strains, for 2 phases, in our DFT code (96 atoms): 1,800 s on 16 vCPUs (Intel Xeon).", "the phases relaxed again in PBEsol, in our DFT code, with steps from PET-MAD (96 atoms): 155 s on 8 vCPUs (Intel Xeon).", "PBEsol relaxations and responses to fields and strains, for 2 phases, in our DFT code (96 atoms): 716 s on 16 vCPUs (Intel Xeon 6975P-C).", "the phases relaxed again in LDA, in our DFT code, with steps from PET-MAD (96 atoms): 267 s on 8 vCPUs (Intel Xeon).", "LDA relaxations and responses to fields and strains, for 2 phases, in our DFT code (96 atoms): 755 s on 16 vCPUs (Intel Xeon 6975P-C).", "HSE06 single points in our DFT code, with a search for lower electronic states (96 atoms): 583 s on 16 vCPUs (AMD EPYC)."]}